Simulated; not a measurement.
{"formula": "Y2Si2O7", "space_group": "P2_1/m", "property": "Seebeck coefficient against doping and temperature", "of": {"carriers": "electrons"}, "method": {"name": "Boltzmann equation at a constant relaxation time, on r²SCAN's bands with spin–orbit coupling", "program": "The DFT code and BoltzTraP2 26.3.1", "known_error": "In our only tests with gaps over 1 eV in r²SCAN, on three oxides and TiCoSb, whose gaps reach 2.2 eV, it fell short of all 14 measured coefficients, typically by a third. Our checks add no k-points between the lines that a note describes, so a value can occasionally be off by several times what they show, above all where many bands cross near an edge, as in a supercell."}, "notes": ["Each mass is that of one parabolic band with as many electrons and the same conductivity or Seebeck coefficient.", "The values without an axis are for grains of all orientations side by side. In so low a symmetry the axes are the conductivity's principal ones, which are found anew at each doping and temperature.", "While one sign of carrier conducts, the coefficient depends on how the relaxation time changes with energy, and not on its length. The second set of values has scattering in proportion to the density of states, which in doped crystals missed measurements by more, nearly always falling short, and sometimes had the wrong sign.", "The highest power factor is sought among the dopings of 10¹⁷ to 10²¹ per cm³ that give the coefficient the carriers' own sign, and leave the Fermi level within 0.5 eV of the gap.", "Doping only moves the Fermi level in the static crystal's bands, which is crude at 10²¹ per cm³. Phonon drag and polarons are left out, and whether the crystal can be so doped or so heated isn't calculated.", "The remaining notes are on the crystal's structure and ground state.", "The gap in r²SCAN is typically 20 to 30% too narrow, by our tests."], "caution": "The crystal's structure or ground state is in some doubt; see the notes after the results.", "structure": {"cell": {"a": 5.061, "b": 8.052, "c": 7.369, "beta": 106.94}, "sites": [["Y", "2a", 0, 0, 0], ["Y", "2d", 0.5, 0, 0.5], ["Si", "2e", 0.0246, 0.25, 0.6057], ["Si", "2e", 0.6011, 0.25, 0.1829], ["O", "2e", 0.3154, 0.25, 0.5568], ["O", "2e", 0.758, 0.25, 0.414], ["O", "2e", 0.819, 0.25, 0.0611], ["O", "4f", 0.0361, 0.58, 0.2982], ["O", "4f", 0.4223, 0.0822, 0.1703]], "relaxed_in": "r²SCAN", "starting_structure": "a calculated one from the Materials Project"}, "values": {"net_doping_per_cm3": [1e+18, 1e+19, 1e+20, 1e+21], "seebeck_coefficient_microvolt_per_K": {"300 K": [-442, -248, -90, -27], "600 K": [-535, -338, -158, -53], "900 K": [-593, -396, -208, -75]}, "seebeck_coefficient_with_scattering_by_density_of_states_microvolt_per_K": {"300 K": [-393, -202, -55, 12], "600 K": [-479, -283, -105, 8], "900 K": [-529, -332, -144, -3]}, "seebeck_coefficient_by_axis_microvolt_per_K": {"best conducting": {"300 K": [-442, -249, -91, -31], "600 K": [-536, -340, -160, -57], "900 K": [-596, -399, -212, -77]}, "second": {"300 K": [-443, -250, -93, -32], "600 K": [-540, -343, -164, -64], "900 K": [-602, -405, -219, -90]}, "third": {"300 K": [-438, -244, -85, -2], "600 K": [-524, -327, -144, -9], "900 K": [-572, -374, -183, -22]}}, "conductivity_over_relaxation_time_1e18_per_ohm_m_s": {"300 K": [0.041, 0.41, 3.8, 25], "600 K": [0.038, 0.38, 3.6, 24], "900 K": [0.034, 0.34, 3.2, 22]}, "conductivity_over_relaxation_time_by_axis_1e18_per_ohm_m_s": {"best conducting": {"300 K": [0.049, 0.49, 4.6, 33], "600 K": [0.046, 0.46, 4.4, 31], "900 K": [0.042, 0.42, 4.0, 29]}, "second": {"300 K": [0.042, 0.42, 4.0, 31], "600 K": [0.04, 0.4, 3.8, 30], "900 K": [0.037, 0.37, 3.6, 29]}, "third": {"300 K": [0.031, 0.31, 2.8, 11], "600 K": [0.027, 0.27, 2.5, 10], "900 K": [0.023, 0.23, 2.1, 9.3]}}, "fermi_level_above_the_conduction_band_bottom_eV": {"300 K": [-0.07, 0.0, 0.11, 0.41], "600 K": [-0.19, -0.07, 0.08, 0.39], "900 K": [-0.34, -0.16, 0.04, 0.37]}, "conductivity_mass_in_electron_masses": {"300 K": [0.69, 0.69, 0.74, 1.1], "600 K": [0.74, 0.75, 0.79, 1.2], "900 K": [0.82, 0.83, 0.87, 1.3]}, "seebeck_mass_in_electron_masses": {"300 K": [0.67, 0.67, 0.69, 0.9], "600 K": [0.69, 0.69, 0.71, 0.9], "900 K": [0.72, 0.72, 0.74, 0.86]}, "highest_power_factor_over_relaxation_time_1e10_W_per_m_K2_s": {"300 K": 3.3, "600 K": 8.9, "900 K": 16}, "doping_at_that_power_factor_per_cm3": {"300 K": 4e+19, "600 K": 1e+20, "900 K": 3e+20}, "seebeck_coefficient_at_that_power_factor_microvolt_per_K": {"300 K": -137, "600 K": -135, "900 K": -140}, "gap_of_these_bands_eV": 5.27}, "ground_state": {"method": "r²SCAN", "program": "dft", "energy_above_hull_meV_per_atom": 33, "magnetic_order": "none"}, "notes_on_the_results": {"notes": ["The bands have a gap of 5.27 eV, against a gap of 5.27 eV without spin–orbit coupling.", "Within 0.3 eV of their bottom, the conduction bands have minima at Γ (one valley).", "The sums count the calculated bands' states within 1.2 eV of the band edges, with BoltzTraP2's limit on the Fermi function's argument (fd._FD_XMAX) set to 60. For the second set, our script finds the mean squared velocity at each energy in bins of 0.005 meV, on up to eight randomly shifted k-meshes.", "BoltzTraP2 interpolated the bands from 373 k-points that symmetry leaves distinct, and misses further points near the edges by about 1 meV. The crystal's lattice planes lie up to 8.1 Å apart, so each k-point near a band edge was put on a line of 16 across the zone, at right angles to those planes. As a check, the sums were repeated with lines of half as many, and with a Fourier series that is smoother from one line to the next, each time with other random shifts. That changes the given tables of Seebeck coefficients and conductivities by 3% or less, with a coefficient's size taken as at least 86 μV/K and at most 500.", "The remaining notes are on the crystal's structure and ground state.", "The crystal lies 33 meV per atom above another structure of this formula, a measured one (COD 2013549) in space group C2/m."]}, "run_times": {"this_property": ["r²SCAN+SOC single point with band energies, 5 runs (22 atoms, 36 k-points): from 19 s (bands at 26 k-points) to 83 s (bands at 126 k-points) on 16 vCPUs, summing to 4.0 min.", "BoltzTraP2, band interpolation and Boltzmann transport, 3 runs (22 atoms, 16 bands): from 28 s (373 irreducible k-points) to 35 s (236 irreducible k-points) on 4 vCPUs (AMD EPYC), summing to 95 s.", "BoltzTraP2, band interpolation and search for valleys (22 atoms, 16 bands, 126 irreducible k-points): 3 s on 4 vCPUs (AMD EPYC).", "Together these used 71 vCPU-minutes."]}}